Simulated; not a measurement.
{"formula": "Na2CaGe6O14", "space_group": "C2", "property": "relaxed structure and formation energy", "method": {"name": "r²SCAN", "program": "dft", "known_error": "On oxides and halides in our tests, it missed measured formation enthalpies by 0.07 eV per atom and volumes by 1% on average. Its competing phases and elements may have used any of our builds. Put on one zero, their energies agreed within 0.13 meV per atom in nine of ten, but about one magnetic run in fifty ended in another state."}, "notes": ["A learned potential took the relaxation's first steps, and DFT finished it. No distortion of lower symmetry was looked for, except any that an order of spins or orbitals brings, so the crystal may be unstable against one.", "The hull is built from a list of measured and predicted phases of these elements, in the same method. Most of those were relaxed by a learned potential and then loosely by DFT, which in a few left the potential's cell as it was.", "A label such as Ge1 counts that element's sites, in the structure's order.", "The formation energy is relative to bcc Na, fcc Ca, diamond Ge and O₂ molecules.", "Our list of phases has no other structure of this formula, so none was compared.", "The relaxed crystal is itself among the listed phases, one from the Materials Project.", "The gap in r²SCAN is typically 20 to 30% too narrow, by our tests."], "structure": {"cell": {"a": 14.053, "b": 8.228, "c": 4.851, "beta": 90.16}, "sites": [["Na", "4c", 0.2102, 0, -0.0025], ["Ca", "2a", 0, 0.6283, 0], ["Ge", "2a", 0, 0.2079, 0], ["Ge", "2b", 0, 0.9674, 0.5], ["Ge", "4c", 0.1235, 0.3365, 0.5047], ["Ge", "4c", 0.1642, 0.7123, 0.5217], ["O", "4c", 0.0443, 0.3806, 0.2338], ["O", "4c", 0.0641, 0.0622, 0.237], ["O", "4c", 0.0736, 0.8288, 0.6859], ["O", "4c", 0.1077, 0.1936, 0.7671], ["O", "4c", 0.1461, 0.5211, 0.6867], ["O", "4c", 0.1537, 0.706, 0.1758], ["O", "4c", 0.2314, 0.2941, 0.3315]], "relaxed_in": "r²SCAN", "before_relaxation": {"source": "a calculated one from the Materials Project", "space_group": "C2", "cell": {"a": 14.256, "b": 8.286, "c": 4.931, "beta": 90.16}, "sites": [["Na", "4c", 0.2116, 0, 0], ["Ca", "2a", 0, 0.6323, 0], ["Ge", "2a", 0, 0.208, 0], ["Ge", "2b", 0, 0.9667, 0.5], ["Ge", "4c", 0.1232, 0.3353, 0.502], ["Ge", "4c", 0.1659, 0.7113, 0.5161], ["O", "4c", 0.0444, 0.3832, 0.2323], ["O", "4c", 0.0641, 0.0602, 0.2358], ["O", "4c", 0.0742, 0.8255, 0.6808], ["O", "4c", 0.1069, 0.1917, 0.7637], ["O", "4c", 0.1479, 0.5197, 0.6829], ["O", "4c", 0.1563, 0.7074, 0.172], ["O", "4c", 0.2302, 0.2889, 0.3276]]}}, "values": {"formation_energy_eV_per_atom": -2.023, "energy_above_hull_meV_per_atom": 11, "cohesive_energy_eV_per_atom": 4.95, "band_gap_eV": 3.63, "gap_is_direct": false, "least_direct_gap_eV": 3.84, "density_g_per_cm3": 4.42, "volume_Å3_per_atom": 12.19, "magnetic_order": "none", "dimensions_of_bonding": 3, "is_polar": true, "nearest_neighbours_Å": {"Ge–O": 1.68, "Ca–O": 2.41, "Na–O": 2.42}, "neighbours": {"Na": "8 O at 2.42 to 2.93 Å", "Ca": "8 O (4 at 2.41, 2 at 2.47 and 2 at 2.71 Å)", "Ge1": "6 O (4 at 1.89 and 2 at 1.92 Å) [GeO₆ octahedron, angles 85 to 101°]", "Ge2, Ge3 and Ge4": "4 O at 1.68 to 1.78 Å [GeO₄ tetrahedron, angles 100 to 127°]", "O1": "2 Ge at 1.76 and 1.92 Å (120° apart) and 1 Ca at 2.41 Å", "O2 and O4": "2 Ge at 1.75 to 1.89 Å (119 to 120° apart) and 1 Na at 2.42 Å", "O3 and O5": "2 Ge at 1.78 Å (122 to 124° apart), 1 Ca at 2.47 to 2.71 Å and 1 Na at 2.54 to 2.82 Å", "O6": "1 Ge at 1.68 Å, 1 Ca at 2.41 Å and 2 Na at 2.69 Å", "O7": "2 Ge at 1.76 and 1.77 Å (127° apart) and 2 Na at 2.47 and 2.93 Å"}, "shortest_distances_of_other_pairs_Å": {"Ge–Ge": 3.12, "Ca–Ge": 3.35, "Na–Ge": 3.37}, "lowest_mixture_of_other_formulas": [{"formula": "Na4Ge9O20", "space_group": "I4_1/a", "share_of_atoms": 0.574, "formation_energy_eV_per_atom": -1.894, "structure_is_from": "the Materials Project"}, {"formula": "CaGe2O5", "space_group": "Pbam", "share_of_atoms": 0.313, "formation_energy_eV_per_atom": -2.285, "structure_is_from": "the Materials Project"}, {"formula": "Na4CaGe6O15", "space_group": "P6_3/m", "share_of_atoms": 0.113, "formation_energy_eV_per_atom": -2.047, "structure_is_by_analogy": true}], "energy_above_that_mixture_meV_per_atom": 11}, "notes_on_the_results": {"notes": ["Through its 8 O, Na shares edges with 2 Na, 2 Ca and 3 Ge, and corners with 8 Ge. Through its 8 O, Ca shares edges with 4 Na and 3 Ge, and corners with 8 Ge. Through its 6 O, Ge1 shares edges with 2 Na and 1 Ca, and corners with 6 Ge (Ge–O–Ge 119 to 120°). Through their 4 O, Ge2 and Ge3 each share corners with 4 Na, 2 Ca and 4 Ge (Ge–O–Ge 119 to 127°). Through its 4 O, Ge4 shares edges with 2 Na and 1 Ca, and corners with 2 Na, 1 Ca and 3 Ge (Ge–O–Ge 122 to 127°).", "The CaGe₂O₅ in the mixture lies 2 meV per atom below a measured form, which is in space group P-1 (COD 8103645).", "No moments survive from a start with parallel spins.", "The band gap is indirect, from the zone-boundary point k = (0, 0, 0.5) to Γ. The least direct gap lies at Γ. Here k is in the reciprocal axes of the conventional cell."]}, "run_times": {"relaxation_and_ground_state": ["The learned potential PET-MAD, first guess at the structure, which DFT may not use (23 atoms): 12 s on 4 vCPUs (AMD EPYC).", "r²SCAN single point (23 atoms, 36 k-points, spin-polarised): 52 s on 4 vCPUs (Intel Xeon).", "r²SCAN single point (23 atoms, 144 k-points): 22 s on 16 vCPUs (Intel Xeon).", "r²SCAN relaxation (23 atoms, 36 k-points, 5 steps): 12 s on 16 vCPUs (Intel Xeon).", "r²SCAN single point with band energies (23 atoms, 36 k-points, bands at 88 k-points): 32 s on 16 vCPUs (Intel Xeon).", "r²SCAN single point with band energies (23 atoms, 36 k-points, bands at 21 k-points): 38 s on 4 vCPUs (Intel Xeon).", "Together these used 24 vCPU-minutes."]}}